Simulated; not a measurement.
{"series": "Permittivity and gap: Ruddlesden–Popper A₅Zr₄O₁₃, stress-free", "what_changes": "A", "about": "These values are gathered from the members' own records, and the series may have further members that aren't given here. A pair of members is compared in the methods that have both. The methods disagree on it if two put it in opposite orders, each by more than any stated margin, and it's otherwise too close to tell if one is within that margin. Signs are counted likewise. A percentage is null where the mean size is within the margin. Agreement between methods doesn't show that they're right.", "quantities": [{"quantity": "1000 over the mean static permittivity", "methods_and_checks": ["DFT in VASP at 0 K, in small ordered cells, from structures that the learned potential PET-MAD proposed. Each functional has its own relaxations. A ferroelectric cell's permittivity is that of one frozen domain. So a dopant or strain that makes it more polar can lower it here, and yet raise it at room temperature, by bringing the Curie point nearer. No such permittivity has a check against measurements. Of the checks against measurements that bear on such cells, r²SCAN+rVV10 passed 2 and missed none, as the members' records say."], "members": [{"member": "Ba", "note": "Its own record lists a doubt.", "r²SCAN+rVV10": 24.5, "PBEsol": 21.2, "LDA": 23.9}, {"member": "Ca", "note": "By formal charges, its ions' shifts give a polarisation in µC/cm² of 8.4 in r²SCAN+rVV10, 8.5 in PBEsol and 8.9 in the LDA.", "r²SCAN+rVV10": 36.6, "PBEsol": 33.7, "LDA": 36.5}, {"member": "Sr", "note": "By formal charges, its ions' shifts give a polarisation in µC/cm² of 3.1 in r²SCAN+rVV10, 3.8 in PBEsol and 4 in the LDA. Its own record lists a doubt.", "r²SCAN+rVV10": 34.4, "PBEsol": 32.4, "LDA": 35.9}], "agreement": {"margin": 0.5, "all methods": {"on_each_member's_sign": {"agree": 3, "disagree": 0}, "on_each_pair's_order": {"agree": 3, "disagree": 0}}, "PBEsol against r²SCAN+rVV10": {"on_each_member's_sign": {"agree": 3, "disagree": 0}, "on_each_pair's_order": {"agree": 3, "disagree": 0}, "mean_difference": -2.73, "mean_absolute_difference_as_percent_of_the_mean_size": 8.6, "mean_absolute_difference_in_changes_between_members_as_percent_of_their_mean_size": 10.7}, "LDA against r²SCAN+rVV10": {"on_each_member's_sign": {"agree": 3, "disagree": 0}, "on_each_pair's_order": {"agree": 3, "disagree": 0}, "mean_difference": 0.267, "mean_absolute_difference_as_percent_of_the_mean_size": 2.3, "mean_absolute_difference_in_changes_between_members_as_percent_of_their_mean_size": 17.4}}}, {"quantity": "the permittivity between fields of ±1 MV/cm along the most polarisable axis", "methods_and_checks": ["DFT in VASP at 0 K, in small ordered cells, from structures that the learned potential PET-MAD proposed. Each functional has its own relaxations. For such cells it has no check against measurements."], "members": [{"member": "Ba", "note": "Its own record lists a doubt.", "r²SCAN+rVV10": 45.6, "PBEsol": 54.5, "LDA": 47.9}, {"member": "Ca", "r²SCAN+rVV10": 27.7, "PBEsol": 30.7, "LDA": 29.1}, {"member": "Sr", "note": "Its own record lists a doubt.", "r²SCAN+rVV10": 32.0, "PBEsol": 34.1, "LDA": 30.3}], "agreement": {"margin": 1.4, "all methods": {"on_each_member's_sign": {"agree": 3, "disagree": 0}, "on_each_pair's_order": {"agree": 2, "disagree": 0, "too_close_to_tell": 1}}, "PBEsol against r²SCAN+rVV10": {"on_each_member's_sign": {"agree": 3, "disagree": 0}, "on_each_pair's_order": {"agree": 3, "disagree": 0}, "mean_difference": 4.67, "mean_absolute_difference_as_percent_of_the_mean_size": 13.3, "mean_absolute_difference_in_changes_between_members_as_percent_of_their_mean_size": 38.0}, "LDA against r²SCAN+rVV10": {"on_each_member's_sign": {"agree": 3, "disagree": 0}, "on_each_pair's_order": {"agree": 2, "disagree": 0, "too_close_to_tell": 1}, "mean_difference": 0.667, "mean_absolute_difference_as_percent_of_the_mean_size": 5.1, "mean_absolute_difference_in_changes_between_members_as_percent_of_their_mean_size": 22.3}}}, {"quantity": "the gap, in eV", "methods_and_checks": ["DFT in VASP at 0 K, in small ordered cells, from structures that the learned potential PET-MAD proposed. Each functional has its own relaxations, but for the hybrids and any G₀W₀, which are on the r²SCAN+rVV10 structures. Of the checks against measurements that bear on such cells, HSE06 passed 1 and missed none, as the members' records say."], "members": [{"member": "Ba", "note": "Its own record lists a doubt.", "r²SCAN+rVV10": 3.71, "PBEsol": 3.2, "LDA": 3.22, "HSE06": 4.72, "dielectric-dependent hybrid": 5.09}, {"member": "Ca", "r²SCAN+rVV10": 4.61, "PBEsol": 4.06, "LDA": 4.08, "HSE06": 5.72, "dielectric-dependent hybrid": 6.2}, {"member": "Sr", "note": "Its own record lists a doubt.", "r²SCAN+rVV10": 4.29, "PBEsol": 3.75, "LDA": 3.79, "HSE06": 5.36, "dielectric-dependent hybrid": 5.84}], "agreement": {"margin": 0.02, "all methods": {"on_each_member's_sign": {"agree": 3, "disagree": 0}, "on_each_pair's_order": {"agree": 3, "disagree": 0}}, "PBEsol against r²SCAN+rVV10": {"on_each_member's_sign": {"agree": 3, "disagree": 0}, "on_each_pair's_order": {"agree": 3, "disagree": 0}, "mean_difference": -0.533, "mean_absolute_difference_as_percent_of_the_mean_size": 12.7, "mean_absolute_difference_in_changes_between_members_as_percent_of_their_mean_size": 4.4}, "LDA against r²SCAN+rVV10": {"on_each_member's_sign": {"agree": 3, "disagree": 0}, "on_each_pair's_order": {"agree": 3, "disagree": 0}, "mean_difference": -0.507, "mean_absolute_difference_as_percent_of_the_mean_size": 12.1, "mean_absolute_difference_in_changes_between_members_as_percent_of_their_mean_size": 4.4}, "HSE06 against r²SCAN+rVV10": {"on_each_member's_sign": {"agree": 3, "disagree": 0}, "on_each_pair's_order": {"agree": 3, "disagree": 0}, "mean_difference": 1.06, "mean_absolute_difference_as_percent_of_the_mean_size": 25.3, "mean_absolute_difference_in_changes_between_members_as_percent_of_their_mean_size": 11.1}, "dielectric-dependent hybrid against r²SCAN+rVV10": {"on_each_member's_sign": {"agree": 3, "disagree": 0}, "on_each_pair's_order": {"agree": 3, "disagree": 0}, "mean_difference": 1.51, "mean_absolute_difference_as_percent_of_the_mean_size": 35.8, "mean_absolute_difference_in_changes_between_members_as_percent_of_their_mean_size": 23.3}}}]}